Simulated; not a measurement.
{"formula": "Cs2NaAsO4", "space_group": "P2_1/m", "property": "lattice thermal conductivity", "of": {"temperature_K": 300}, "method": {"name": "the phonons' Boltzmann equation with three-phonon, four-phonon and isotope scattering, and wave-like tunnelling between branches, on forces from r²SCAN", "program": "The DFT code, phono3py 4.13 and FourPhonon 1.3, with our own scripts for the force constants", "known_error": "In our test of r²SCAN near 300 K on 7 crystals with such strongly damped phonons, it was typically a factor of 1.4 from the measured value, and mostly too low."}, "notes": ["The conductivity is a mean over directions, for the perfect lattice as it is at 0 K, whether or not that survives to this temperature.", "The force constants were fitted to the forces in 86 randomly displaced supercells, with Born charges found by perturbation theory with r²SCAN.", "The strongest bonds set the cubic forces' share, which says little of a loosely held atom.", "The carriers' medians are weighted by the heat that each mode carries, and that of the free path needn't be the product of the other two. These medians follow whichever modes still carry the heat, so more scattering can raise them.", "Branches are counted from the lowest at each wavevector.", "The phonons' mesh has 567 wavevectors, and a listed mode's share of the heat is that of all its equivalent wavevectors together. The modes nearest Γ also stand for the longer waves that the mesh misses, so their shares, and those of the lowest frequencies, depend on the mesh. The four-phonon rates are sampled at random, so the lifetime and share of a mode that is scattered mostly that way can be far off.", "Tunnelling between branches is in the conductivity, and is left out of the shares of the heat and of the medians.", "An element's sites are numbered in the order in which the structure lists them.", "Wavevectors q are in the reciprocal axes of the conventional cell.", "The remaining notes are on the crystal's structure and ground state.", "The gap in r²SCAN is typically 20 to 30% too narrow, by our tests."], "caution": "Some of these results are doubtful; see the notes after them.", "structure": {"cell": {"a": 6.052, "b": 6.158, "c": 8.29, "beta": 92.25}, "sites": [["Cs", "2e", 0.1639, 0.25, 0.1878], ["Cs", "2e", 0.7017, 0.25, 0.4934], ["Na", "2e", 0.6389, 0.25, 0.9775], ["As", "2e", 0.2132, 0.25, 0.7613], ["O", "2e", 0.2023, 0.25, 0.5567], ["O", "2e", 0.9526, 0.25, 0.8306], ["O", "4f", 0.3543, 0.0283, 0.8325]], "relaxed_in": "r²SCAN", "starting_structure": "a measured one from the Crystallography Open Database"}, "values": {"conductivity_W_per_m_K": 0.84, "conductivity_by_axis_W_per_m_K": {"a": 0.85, "b": 0.91, "c": 0.76}, "isotopically_pure_conductivity_W_per_m_K": 0.84, "conductivity_in_100_nm_grains_W_per_m_K": 0.72, "conductivity_by_axis_within_one_100_nm_grain_W_per_m_K": {"a": 0.73, "b": 0.8, "c": 0.64}, "frequency_below_which_heat_is_carried_in_100_nm_grains_cm-1": {"50%": 34, "90%": 114}, "percent_of_heat_by_the_lowest_three_branches_in_100_nm_grains": 63, "lattice_thermal_diffusivity_mm2_per_s": 0.47, "isochoric_heat_capacity_MJ_per_m3_K": 1.77, "heat_carriers": {"median_free_path_nm": 13, "median_speed_km_per_s": 1.8, "median_lifetime_ps": 6.5, "percent_of_heat_capacity_that_carries_half_the_heat": 0.65}, "frequency_below_which_heat_is_carried_cm-1": {"50%": 30, "90%": 97}, "percent_of_heat_by_frequency_cm-1": {"0 to 25": 35, "25 to 50": 38, "50 to 75": 11, "75 to 100": 6, "100 to 125": 2, "125 to 150": 1, "150 to 175": 0, "175 to 200": 0, "200 to 225": 1, "225 to 250": 0, "over 250": 5}, "percent_of_heat_by_branch": {"1": 23, "2": 25, "3": 22, "4": 4, "5": 2, "6": 1, "7 to 48": 23}, "modes_that_carry_the_most_heat": [{"branch": 3, "at": "q = (1/9, 0, 0)", "equivalent_wavevectors": 2, "frequency_cm-1": 23, "speed_km_per_s": 3.6, "lifetime_ps": 17, "percent_of_heat": 3.1}, {"branch": 3, "at": "q = (0, 1/9, 1/7)", "equivalent_wavevectors": 4, "frequency_cm-1": 30, "speed_km_per_s": 3.5, "lifetime_ps": 9.8, "percent_of_heat": 2.7}, {"branch": 3, "at": "q = (0, 1/9, 0)", "equivalent_wavevectors": 2, "frequency_cm-1": 24, "speed_km_per_s": 3.7, "lifetime_ps": 14, "percent_of_heat": 2.6}, {"branch": 2, "at": "q = (1/9, 0, 0)", "equivalent_wavevectors": 2, "frequency_cm-1": 13, "speed_km_per_s": 2.2, "lifetime_ps": 33, "percent_of_heat": 2.3}, {"branch": 3, "at": "q = (1/9, 1/9, 0)", "equivalent_wavevectors": 4, "frequency_cm-1": 27, "speed_km_per_s": 3.0, "lifetime_ps": 11, "percent_of_heat": 2.3}, {"branch": 2, "at": "q = (0, 0, 1/7)", "equivalent_wavevectors": 2, "frequency_cm-1": 12, "speed_km_per_s": 2.1, "lifetime_ps": 36, "percent_of_heat": 2.1}, {"branch": 3, "at": "q = (0, 0, 1/7)", "equivalent_wavevectors": 2, "frequency_cm-1": 21, "speed_km_per_s": 3.6, "lifetime_ps": 12, "percent_of_heat": 2.1}, {"branch": 1, "at": "q = (0, 0, 1/7)", "equivalent_wavevectors": 2, "frequency_cm-1": 11, "speed_km_per_s": 1.9, "lifetime_ps": 42, "percent_of_heat": 1.9}], "heat_capacity_weighted_anharmonic_linewidth_percent_of_frequency": 6.5, "that_linewidth_without_four_phonon_scattering_percent": 3.6, "cubic_forces_at_classical_thermal_displacements_percent_of_harmonic": 19, "four_phonon_percent_of_heat_carrying_phonons_scattering": 22, "tunnelling_percent_of_conductivity": 22}, "ground_state": {"method": "r²SCAN", "program": "dft", "energy_above_hull_meV_per_atom": 0, "magnetic_order": "none"}, "notes_on_the_results": {"notes": ["The conductivity would be 29% higher without four-phonon scattering, and unchanged in the relaxation-time approximation.", "Our own correction for the longest sound waves, which phono3py's mesh samples poorly, gives 12% of the conductivity.", "The grains' walls are taken to scatter every phonon. The conductivity in grains includes 0.19 W/(m K) of tunnelling, which was calculated again with the walls' scattering added to the modes' widths. The values by axis within one grain include tunnelling.", "Tunnelling isn't calculated again for the mean values without four-phonon scattering and with one isotope of each element, but is held at 0.19 W/(m K).", "By the fitted force constants, the lowest optical mode at Γ is 41 cm⁻¹, moving the atoms mostly along a, with 87% of its kinetic energy on Cs (76% on Cs1 and 11% on Cs2); and the lowest mode of the waves that double the cell, at q = (1/2, 0, 0), is 29 cm⁻¹, moving the atoms mostly along b, with 73% of its kinetic energy on Cs (62% on Cs1 and 10% on Cs2) and 21% on O (14% on O3). Under 40 cm⁻¹ the fit can be off by tens of cm⁻¹, and can hide a weak instability. A mode can be low because its atoms are heavy, so these shares needn't show which atom is held most loosely.", "At 300 K its phonons are strongly damped. Heat then also shifts their frequencies, which is left out, and can change the value by a third or more.", "A separate calculation of its harmonic spectrum, by frozen waves, found no imaginary mode at its own wavevectors."]}, "run_times": {"this_property": ["Drawing of randomly displaced supercells: 2 s on 4 vCPUs (AMD EPYC).", "r²SCAN single point, 68 runs: from 7 s (80 atoms, 2 k-points) to 19 s (80 atoms, 2×2×2 k-mesh) on 16 vCPUs (AMD EPYC), summing to 12 min.", "r²SCAN single point, 22 runs: from 13 s to 19 s (both of those: 48 atoms, 4 k-points) on 4 vCPUs (AMD EPYC), summing to 5.7 min.", "r²SCAN DFPT permittivity and Born charges with their ground state (16 atoms, 36 k-points, further k-points of its own for the field's response): 19 s on 16 vCPUs (AMD EPYC).", "phono3py and FourPhonon, phonon Boltzmann transport with three-phonon scattering and randomly sampled four-phonon processes, after a fit of force constants to given forces (16 atoms, 567 three-phonon q-points): 6.2 min on 16 vCPUs (Intel Xeon).", "Together these used 5.4 vCPU-hours."]}}